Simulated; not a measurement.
{"formula": "HfCu2P2", "space_group": "P-3m1", "property": "surface energy and work function", "of": {"face": "(1 0 -1 1)", "termination": "Cu, with P at 0.62 Å beneath it as cut"}, "method": {"name": "r²SCAN on a slab", "program": "dft", "known_error": "In our r²SCAN tests, work functions were 0.2 eV too low on average and up to 0.7 (37 faces of 16 crystals), and five elements' mean surface energies within 21% of measurement; compounds' are untested."}, "notes": ["The surface stress is rough: in our test on one face of a metal, it went from 0.8 to 1.9 N/m with the mesh and the thickness.", "The slab is bare and stoichiometric. A learned potential (PET-OMat) chose its cut and starting positions, from which r²SCAN relaxed it. A reconstruction may have been missed, and no other thickness was tried.", "The values leave out spin–orbit coupling."], "values": {"surface_energy_J_per_m2": 0.74, "work_function_eV": 4.19, "tensile_surface_stress_averaged_over_directions_N_per_m": 0.0, "outer_atoms_move_out_from_slab_middle_A": {"Cu": -0.56}}, "structure": {"cell": {"a": 3.782, "c": 6.134}, "sites": [["Hf", "1a", 0, 0, 0], ["Cu", "2d", "1/3", "2/3", 0.3646], ["P", "2d", "1/3", "2/3", 0.7527]], "relaxed_in": "r²SCAN", "starting_structure": "a calculated one from the Materials Project", "slab": {"atoms": 25, "thickness_A": 14.4, "surface_cell": {"a": 3.78, "b": 7.21, "gamma": 74.8}}}, "ground_state": {"method": "r²SCAN", "program": "dft", "energy_above_hull_meV_per_atom": 0, "magnetic_order": "none"}, "notes_on_the_results": {"notes": ["The cut breaks 15.2 Hf–Cu (3.13 Å), 7.6 Cu–P (2.30 Å), 7.6 Hf–Hf (3.78 Å), 7.6 Hf–P (2.66 Å) and 3.8 Cu–Cu (2.74 Å) bonds per nm², for the two new faces together."]}, "run_times": {"this_property": ["The learned potential PET-OMat, first guess at the structure, which DFT may not use (5 atoms): 12 s on 4 vCPUs (AMD EPYC).", "The learned potential PET-OMat, screening and relaxations of candidate slabs, 3 runs (at most 112 atoms): from 17 s (1 face) to 89 s (12 faces) on 16 vCPUs, summing to 2.2 min.", "r²SCAN relaxation in a fixed cell, 3 runs (cell with vacuum): from 9 s (15 atoms, 100 k-points, 4 steps) to 38 s (30 atoms, 50 k-points, 5 steps) on 16 vCPUs (AMD EPYC), summing to 85 s.", "r²SCAN single point, 2 runs (cell with vacuum): 44 s (30 atoms, 105 k-points) and 57 s (25 atoms, 120 k-points) on 16 vCPUs (AMD EPYC).", "r²SCAN single point, 4 runs: from 23 s (5 atoms, 2,475 k-points) to 97 s (5 atoms, 2,760 k-points) on 4 vCPUs (AMD EPYC), summing to 4.1 min.", "Together these used 1.7 vCPU-hours.", "These runs were for 3 cuts of its faces together."]}}